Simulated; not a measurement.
{"material": "amorphous Al₀.₅Mg₀.₅O₀.₉₁N₀.₂₃ on monolayer WS₂", "family": "amorphous insulators on monolayer channels", "design": {"channel": "WS2", "host": "Mg", "guest": "Al", "share": 0.5, "nitrogen": 0.2}, "what": "one periodic stack of amorphous Al₀.₅Mg₀.₅O₀.₉₁N₀.₂₃ and monolayer WS₂, with two interfaces", "formula": "Al34Mg34W12H8N16O65S24", "method": "A stack is periodic, with one perfect trigonal prismatic sheet of 12 formula units between the two faces of a film of the insulator. The film was melted and quenched alone by the learned potential PET-MAD, with every mass set to 25 u, and four hydrogens on each face, which extra anions balance (two H₂O in an oxide). Restraints kept it within 21 Å, the anions apart, and each hydrogen on an anion near its face. That potential, with D3's dispersion, laid the sheet on the film and set the stack's height. Then r²SCAN+rVV10 relaxed its atoms for up to about eight steps at Γ, and r²SCAN at one other k-point lined up the sheet and the film's middle by the potentials at their atoms. The insulator's edges are medians over 6 cells of the glass alone, which PET-MAD quenched and r²SCAN relaxed. They are from PBE0 with 1/ε∞ of exact exchange, in one snapshot of PET-MAD's zero-point and 300 K vibrations. The sheet is cut from the 2H crystal, as r²SCAN+rVV10 relaxes that. Its edges are the free sheet's in HSE06, each moved as spin–orbit coupling moves r²SCAN's. The code is our DFT code, but for the crystal, the spin–orbit shifts and the glass's ε∞, which are VASP's.", "check_against_measurements": {"summary": "This method failed its check, against 20 barriers for holes by photoemission on MoS₂ and WS₂ of one or more layers. A change of insulator was 1.31 eV off (root mean square), where 0.5 was allowed and predicting no change gives 1.28. The values were 1.0 eV off, and the worst, one each of TiO₂ and ZnO, 2.5 eV. Three changes of channel on silica were 0.95 eV off, against 0.57. Six conduction edges by internal photoemission were from 0.4 eV too low to 1.4 eV too high. These figures are from before hydrogen was tethered to the anions in the melt. The channel's gap, which the barrier for electrons subtracts, is unchecked, as are the density, the permittivity and the bonds.", "properties": {}}, "caveats": ["The barriers rest on the dipoles of the film's faces, which the potential and the assumed amount of hydrogen set, and the standard errors leave that out. The potential feels no long-range field, and nothing keeps a film unpolarised. So a stack's barriers are for the film's middle, between faces whose own can differ by 2 eV. An insulator that is grown on a sheet may meet it quite differently, and its screening of the sheet's gap isn't included.", "A stack has a gap if r²SCAN gives it over 0.3 eV at its one k-point. The others are averaged in, and the mean is unsound if they are the majority.", "By our own rule, a cell is partly crystallised if its cations' strongest Bragg peak is over half a perfect crystal's. Glassy ones have 0.15 to 0.4 of it, and some lie between.", "The hybrid's gaps of these glasses can miss those of real films by about 2 eV either way. Silica's is 9.9 eV against a measured 8.9 (Afanas'ev and Stesmans, 2000).", "The quick quench leaves defects in some films, such as molecules of water, or silicon with under four anions."], "against_photoemission": "This very pair wasn't compared. In the check's Al₂O₃ on monolayer WS₂, the barrier for holes is 0.32 eV above one group's measured value. Nitrogen moves the valence edge, and this design may miss by another amount.", "this_stack": {"electron_barrier_ev": 2.242, "hole_barrier_ev": 0.688, "r2scan_gap_at_one_k_point_ev": 1.361}, "mean_of_all_stacks": {"electron_barrier_ev": 2.259, "hole_barrier_ev": 0.674, "percent_with_a_gap": 93.75}, "partly_crystallised": false, "strongest_bragg_peak_of_the_cations": 0.225, "closest_pair_across_without_hydrogen": {"atoms": "S–O", "angstrom": 2.87}, "hydrogens_on_no_anion": 0, "oxygens_with_two_or_more_hydrogens": 0, "quench_ps": 14.7, "structure_from_learned_potential": {"lattice_angstrom": [[10.97, 0.0, 0.0], [-5.485, 9.5, 0.0], [0.0, 0.0, 25.774]], "sites_fractional": [["W", 0.1696, 0.6698, 0.0667], ["S", 0.8383, 0.3375, 0.0055], ["S", 0.8376, 0.3386, 0.1267], ["W", 0.3377, 0.0072, 0.0657], ["S", 0.0048, 0.6702, 0.005], ["S", 0.0034, 0.672, 0.1263], ["W", 0.1713, 0.1715, 0.066], ["S", 0.8371, 0.8383, 0.0046], ["S", 0.8406, 0.8382, 0.125], ["W", 0.3365, 0.5029, 0.0667], ["S", 0.0041, 0.1712, 0.0054], ["S", 0.0043, 0.1706, 0.127], ["W", 0.5058, 0.839, 0.0672], ["S", 0.1712, 0.5043, 0.0059], ["S", 0.1708, 0.5044, 0.1274], ["W", 0.504, 0.3376, 0.066], ["S", 0.1714, 0.0056, 0.0045], ["S", 0.1703, 0.0046, 0.1263], ["W", 0.6725, 0.671, 0.0656], ["S", 0.3378, 0.3384, 0.0054], ["S", 0.3378, 0.3371, 0.127], ["W", 0.8377, 0.0047, 0.066], ["S", 0.503, 0.6706, 0.0071], ["S", 0.5066, 0.6704, 0.1261], ["W", 0.6708, 0.1707, 0.0661], ["S", 0.338, 0.8373, 0.0075], ["S", 0.3361, 0.8412, 0.1261], ["W", 0.8378, 0.5045, 0.0658], ["S", 0.5052, 0.1716, 0.0049], ["S", 0.5043, 0.1717, 0.1267], ["W", 0.0055, 0.838, 0.0648], ["S", 0.6712, 0.5044, 0.0051], ["S", 0.6715, 0.5052, 0.1265], ["W", 0.0046, 0.3377, 0.0665], ["S", 0.6703, 0.0034, 0.0056], ["S", 0.6721, 0.0057, 0.1272], ["Mg", 0.443, 0.2929, 0.5863], ["N", 0.3989, 0.2754, 0.4435], ["N", 0.441, 0.6118, 0.4327], ["Mg", 0.2795, 0.0958, 0.8117], ["Mg", 0.177, 0.5177, 0.8084], ["O", 0.0437, 0.7059, 0.6813], ["O", 0.0637, 0.7235, 0.464], ["Al", 0.2599, 0.8235, 0.4537], ["O", 0.7264, 0.1354, 0.8478], ["Al", 0.6532, 0.9415, 0.7392], ["O", 0.125, 0.363, 0.5854], ["O", 0.397, 0.4521, 0.7323], ["O", 0.1501, 0.0189, 0.3772], ["O", 0.746, 0.8198, 0.4109], ["O", 0.5956, 0.8222, 0.6849], ["O", 0.5739, 0.2918, 0.5324], ["Al", 0.4167, 0.4539, 0.8009], ["Mg", 0.9213, 0.3135, 0.7555], ["Mg", 0.6249, 0.1826, 0.7988], ["Al", 0.6741, 0.7233, 0.8388], ["O", 0.7288, 0.5411, 0.7024], ["N", 0.868, 0.0519, 0.6257], ["N", 0.6742, 0.6165, 0.506], ["Al", 0.6614, 0.343, 0.396], ["Mg", 0.5258, 0.4611, 0.6783], ["O", 0.7147, 0.2694, 0.339], ["O", 0.1967, 0.6903, 0.6033], ["Al", 0.8178, 0.9749, 0.4531], ["Al", 0.2978, 0.5749, 0.4793], ["N", 0.487, 0.2572, 0.6608], ["Al", 0.7651, 0.2257, 0.464], ["Mg", 0.8253, 0.168, 0.3447], ["Mg", 0.4187, 0.7121, 0.3741], ["O", 0.9407, 0.7178, 0.7704], ["Al", 0.1019, 0.1979, 0.8196], ["O", 0.984, 0.5872, 0.3239], ["Mg", 0.4665, 0.7806, 0.8433], ["Mg", 0.3201, 0.9237, 0.3368], ["O", 0.2665, 0.0083, 0.6285], ["Mg", 0.5861, 0.8865, 0.2606], ["Al", 0.4984, 0.8404, 0.5313], ["N", 0.6633, 0.8877, 0.4997], ["O", 0.8584, 0.5958, 0.2434], ["Mg", 0.8943, 0.9745, 0.2569], ["Mg", 0.6846, 0.3372, 0.6933], ["O", 0.3492, 0.8667, 0.6785], ["O", 0.1529, 0.9091, 0.848], ["O", 0.5296, 0.9599, 0.5827], ["O", 0.3034, 0.0546, 0.7393], ["Al", 0.8892, 0.7037, 0.7025], ["O", 0.1673, 0.1839, 0.6801], ["N", 0.6329, 0.4828, 0.3544], ["N", 0.2917, 0.9916, 0.4819], ["O", 0.3482, 0.8166, 0.8902], ["O", 0.0955, 0.5198, 0.5027], ["O", 0.5477, 0.7347, 0.3167], ["O", 0.5662, 0.3113, 0.2669], ["Al", 0.0993, 0.9791, 0.3104], ["Mg", 0.2676, 0.2885, 0.4954], ["O", 0.3077, 0.5529, 0.6551], ["Al", 0.3176, 0.4976, 0.5907], ["O", 0.3091, 0.8242, 0.7895], ["N", 0.7963, 0.4244, 0.4492], ["O", 0.5595, 0.0372, 0.744], ["Mg", 0.7552, 0.3159, 0.5759], ["N", 0.1716, 0.8742, 0.2793], ["Al", 0.4553, 0.1662, 0.4773], ["O", 0.7654, 0.3561, 0.7651], ["O", 0.8461, 0.7892, 0.8543], ["Mg", 0.1054, 0.6862, 0.7564], ["O", 0.0642, 0.035, 0.7865], ["O", 0.7797, 0.0669, 0.2779], ["N", 0.2705, 0.7693, 0.3865], ["Mg", 0.1181, 0.5445, 0.6596], ["Al", 0.848, 0.1746, 0.6678], ["Mg", 0.055, 0.65, 0.5483], ["O", 0.1108, 0.3032, 0.4691], ["O", 0.5935, 0.1752, 0.4387], ["O", 0.0526, 0.8187, 0.5765], ["O", 0.0867, 0.6167, 0.8331], ["Mg", 0.2068, 0.9993, 0.5522], ["O", 0.0592, 0.475, 0.4047], ["O", 0.031, 0.2675, 0.3443], ["O", 0.489, 0.9986, 0.2783], ["O", 0.1778, 0.567, 0.7344], ["Mg", 0.7591, 0.5295, 0.7838], ["O", 0.7211, 0.8463, 0.2244], ["Al", 0.8055, 0.0406, 0.8196], ["O", 0.2893, 0.2828, 0.8258], ["Al", 0.3955, 0.6129, 0.2772], ["Mg", 0.3195, 0.8721, 0.233], ["N", 0.6544, 0.8628, 0.8025], ["Mg", 0.7512, 0.0413, 0.5611], ["O", 0.8466, 0.5146, 0.5553], ["O", 0.466, 0.1536, 0.838], ["Al", 0.1381, 0.5996, 0.353], ["Mg", 0.8739, 0.7913, 0.5419], ["Al", 0.717, 0.4738, 0.506], ["N", 0.8432, 0.1432, 0.4225], ["Mg", 0.7717, 0.4541, 0.3005], ["Mg", 0.1873, 0.3695, 0.7086], ["O", 0.3759, 0.5915, 0.8102], ["O", 0.6024, 0.5443, 0.8143], ["O", 0.4256, 0.1244, 0.3519], ["Al", 0.1668, 0.8196, 0.6332], ["Al", 0.3177, 0.1734, 0.3852], ["Mg", 0.4994, 0.0699, 0.6378], ["O", 0.4027, 0.4617, 0.2626], ["Al", 0.6207, 0.7178, 0.4612], ["O", 0.2445, 0.1907, 0.5613], ["O", 0.0891, 0.1064, 0.2739], ["O", 0.34, 0.7538, 0.4954], ["O", 0.9549, 0.1212, 0.8581], ["O", 0.467, 0.6942, 0.5735], ["O", 0.5699, 0.7227, 0.8915], ["O", 0.256, 0.5558, 0.3224], ["Al", 0.9924, 0.8628, 0.8171], ["N", 0.3897, 0.734, 0.2307], ["Mg", 0.7174, 0.7182, 0.3455], ["Al", 0.9946, 0.7236, 0.2844], ["O", 0.9912, 0.3444, 0.6817], ["O", 0.4777, 0.4795, 0.605], ["Mg", 0.4129, 0.7715, 0.6316], ["Al", 0.7633, 0.869, 0.6496], ["N", 0.8332, 0.0969, 0.7393], ["Al", 0.304, 0.1369, 0.6799], ["O", 0.9142, 0.8292, 0.3074], ["Al", 0.4883, 0.3951, 0.3014], ["O", 0.9522, 0.9522, 0.4872], ["Al", 0.2099, 0.7887, 0.8492], ["Al", 0.0329, 0.3422, 0.5256], ["Al", 0.5498, 0.1684, 0.3025], ["Al", 0.0259, 0.2931, 0.4102], ["O", 0.3326, 0.4764, 0.5235], ["Mg", 0.1869, 0.3069, 0.301], ["O", 0.7386, 0.75, 0.601], ["O", 0.3363, 0.3119, 0.3445], ["Mg", 0.9895, 0.0444, 0.7178], ["Mg", 0.3858, 0.6327, 0.7283], ["Mg", 0.0821, 0.9221, 0.4459], ["Mg", 0.0872, 0.1734, 0.6079], ["Al", 0.5899, 0.6303, 0.5662], ["O", 0.8773, 0.8525, 0.6935], ["Al", 0.9873, 0.5395, 0.4512], ["O", 0.093, 0.3264, 0.7826], ["O", 0.7179, 0.216, 0.6446], ["N", 0.841, 0.235, 0.5289], ["Mg", 0.4621, 0.4544, 0.4039], ["Al", 0.3772, 0.9455, 0.7393], ["H", 0.6873, 0.759, 0.2065], ["H", 0.3782, 0.6931, 0.1947], ["H", 0.7933, 0.133, 0.2507], ["H", 0.8194, 0.6055, 0.2114], ["H", 0.4746, 0.1429, 0.8745], ["H", 0.5454, 0.666, 0.9223], ["H", 0.7861, 0.1892, 0.8762], ["H", 0.3478, 0.8176, 0.9277]]}, "structure_after_r2scan": {"lattice_angstrom": [[10.97, 0.0, 0.0], [-5.485, 9.5, 0.0], [0.0, 0.0, 25.774]], "sites_fractional": [["W", 0.2091, 0.7712, 0.0582], ["S", 0.8758, 0.4381, 0.9967], ["S", 0.8773, 0.4393, 0.1188], ["W", 0.3769, 0.1074, 0.0588], ["S", 0.0442, 0.7717, 0.9964], ["S", 0.0429, 0.7727, 0.1186], ["W", 0.2104, 0.2725, 0.0575], ["S", 0.8775, 0.9395, 0.9958], ["S", 0.8796, 0.94, 0.1178], ["W", 0.3771, 0.6066, 0.0577], ["S", 0.0436, 0.272, 0.9964], ["S", 0.0439, 0.2722, 0.1185], ["W", 0.5445, 0.9398, 0.0594], ["S", 0.2094, 0.6051, 0.9969], ["S", 0.2082, 0.6036, 0.1183], ["W", 0.544, 0.4395, 0.058], ["S", 0.212, 0.1067, 0.9965], ["S", 0.209, 0.1061, 0.1189], ["W", 0.7116, 0.7736, 0.0573], ["S", 0.3778, 0.44, 0.9968], ["S", 0.3767, 0.4394, 0.1186], ["W", 0.8777, 0.1056, 0.0575], ["S", 0.5441, 0.7761, 0.9978], ["S", 0.5454, 0.7719, 0.1183], ["W", 0.7101, 0.2725, 0.0583], ["S", 0.3779, 0.9407, 0.9991], ["S", 0.3752, 0.9385, 0.1201], ["W", 0.8773, 0.6057, 0.0576], ["S", 0.5434, 0.2724, 0.9974], ["S", 0.5442, 0.2739, 0.1195], ["W", 0.0446, 0.9395, 0.0569], ["S", 0.7107, 0.606, 0.9967], ["S", 0.7111, 0.6066, 0.1185], ["W", 0.0428, 0.4381, 0.0575], ["S", 0.7094, 0.1053, 0.9975], ["S", 0.7126, 0.1069, 0.1195], ["Mg", 0.4325, 0.2667, 0.5885], ["N", 0.3946, 0.2553, 0.4445], ["N", 0.4329, 0.5909, 0.4337], ["Mg", 0.2693, 0.0687, 0.814], ["Mg", 0.1666, 0.4898, 0.811], ["O", 0.0331, 0.682, 0.6842], ["O", 0.0538, 0.6998, 0.4651], ["Al", 0.2505, 0.8009, 0.4559], ["O", 0.7206, 0.1119, 0.8517], ["Al", 0.6431, 0.9128, 0.7445], ["O", 0.1147, 0.339, 0.5872], ["O", 0.3871, 0.4263, 0.7349], ["O", 0.1431, 0.9989, 0.3777], ["O", 0.7374, 0.797, 0.4127], ["O", 0.5849, 0.7938, 0.6899], ["O", 0.563, 0.2659, 0.5342], ["Al", 0.4072, 0.4275, 0.8033], ["Mg", 0.9115, 0.2869, 0.758], ["Mg", 0.6157, 0.156, 0.8033], ["Al", 0.6685, 0.6943, 0.8428], ["O", 0.7185, 0.5146, 0.7058], ["N", 0.8571, 0.0242, 0.6286], ["N", 0.6643, 0.5922, 0.5078], ["Al", 0.6494, 0.3191, 0.398], ["Mg", 0.5153, 0.4351, 0.6801], ["O", 0.7063, 0.2492, 0.3402], ["O", 0.1835, 0.6641, 0.6058], ["Al", 0.8092, 0.953, 0.4549], ["Al", 0.2889, 0.5532, 0.4801], ["N", 0.4761, 0.2312, 0.6631], ["Al", 0.7555, 0.2015, 0.4656], ["Mg", 0.8172, 0.1482, 0.3464], ["Mg", 0.4134, 0.694, 0.3749], ["O", 0.9301, 0.6908, 0.7741], ["Al", 0.093, 0.1718, 0.8236], ["O", 0.9768, 0.5677, 0.3248], ["Mg", 0.4613, 0.7495, 0.848], ["Mg", 0.3095, 0.9042, 0.3402], ["O", 0.2506, 0.9813, 0.631], ["Mg", 0.5825, 0.8677, 0.2608], ["Al", 0.4893, 0.8162, 0.5332], ["N", 0.6548, 0.8644, 0.5015], ["O", 0.8519, 0.5782, 0.244], ["Mg", 0.8869, 0.9545, 0.2594], ["Mg", 0.6721, 0.3088, 0.6961], ["O", 0.3441, 0.846, 0.6797], ["O", 0.1451, 0.8833, 0.8523], ["O", 0.5195, 0.9358, 0.5843], ["O", 0.2934, 0.0286, 0.7416], ["Al", 0.8783, 0.6781, 0.7061], ["O", 0.1565, 0.1581, 0.6831], ["N", 0.6245, 0.4624, 0.3552], ["N", 0.2809, 0.9694, 0.4833], ["O", 0.3398, 0.7875, 0.8926], ["O", 0.0846, 0.495, 0.5038], ["O", 0.5416, 0.716, 0.3158], ["O", 0.5573, 0.2906, 0.2678], ["Al", 0.0939, 0.9614, 0.3107], ["Mg", 0.2613, 0.2672, 0.4969], ["O", 0.2979, 0.5277, 0.6568], ["Al", 0.3071, 0.4727, 0.5921], ["O", 0.2906, 0.7961, 0.7901], ["N", 0.7859, 0.4007, 0.4508], ["O", 0.5464, 0.0047, 0.7515], ["Mg", 0.745, 0.2882, 0.5782], ["N", 0.1649, 0.8547, 0.2806], ["Al", 0.4461, 0.1421, 0.4789], ["O", 0.755, 0.3281, 0.7678], ["O", 0.8391, 0.7588, 0.8605], ["Mg", 0.0944, 0.658, 0.7585], ["O", 0.0536, 0.0074, 0.7908], ["O", 0.7733, 0.0462, 0.2795], ["N", 0.2623, 0.7473, 0.3885], ["Mg", 0.1068, 0.5155, 0.6613], ["Al", 0.8361, 0.1459, 0.6709], ["Mg", 0.042, 0.6232, 0.5502], ["O", 0.1028, 0.2794, 0.4701], ["O", 0.5839, 0.1501, 0.4401], ["O", 0.0399, 0.7926, 0.5777], ["O", 0.0774, 0.5884, 0.837], ["Mg", 0.1943, 0.9753, 0.5537], ["O", 0.05, 0.4523, 0.4054], ["O", 0.024, 0.2452, 0.3454], ["O", 0.4842, 0.9791, 0.2798], ["O", 0.1668, 0.5383, 0.7369], ["Mg", 0.7487, 0.5007, 0.7862], ["O", 0.7219, 0.8371, 0.2197], ["Al", 0.7996, 0.0166, 0.8234], ["O", 0.2803, 0.2579, 0.8303], ["Al", 0.3883, 0.5949, 0.2763], ["Mg", 0.3154, 0.8531, 0.2364], ["N", 0.6499, 0.8362, 0.8085], ["Mg", 0.7425, 0.0158, 0.5632], ["O", 0.8346, 0.4869, 0.5581], ["O", 0.4603, 0.1432, 0.8405], ["Al", 0.1303, 0.5793, 0.3545], ["Mg", 0.8622, 0.769, 0.5435], ["Al", 0.7068, 0.4489, 0.5084], ["N", 0.8345, 0.1207, 0.4236], ["Mg", 0.7642, 0.4354, 0.3025], ["Mg", 0.1772, 0.3433, 0.7115], ["O", 0.3656, 0.5643, 0.8135], ["O", 0.5926, 0.5153, 0.8176], ["O", 0.4186, 0.1058, 0.3531], ["Al", 0.1517, 0.7932, 0.6345], ["Al", 0.3101, 0.1545, 0.3862], ["Mg", 0.4867, 0.0431, 0.639], ["O", 0.3953, 0.4428, 0.2629], ["Al", 0.612, 0.6952, 0.4632], ["O", 0.2345, 0.1675, 0.5632], ["O", 0.083, 0.0872, 0.2733], ["O", 0.3304, 0.7308, 0.4974], ["O", 0.9478, 0.0959, 0.8631], ["O", 0.4582, 0.6705, 0.5754], ["O", 0.5553, 0.6755, 0.8961], ["O", 0.2478, 0.5401, 0.3208], ["Al", 0.9832, 0.8348, 0.8217], ["N", 0.3884, 0.7182, 0.2276], ["Mg", 0.7081, 0.6947, 0.3478], ["Al", 0.9872, 0.7047, 0.286], ["O", 0.9806, 0.3153, 0.6843], ["O", 0.466, 0.4534, 0.6066], ["Mg", 0.4005, 0.7456, 0.6332], ["Al", 0.7521, 0.8417, 0.6528], ["N", 0.8225, 0.0697, 0.7434], ["Al", 0.2928, 0.1108, 0.6822], ["O", 0.9065, 0.8107, 0.3078], ["Al", 0.4805, 0.3759, 0.3021], ["O", 0.943, 0.9296, 0.489], ["Al", 0.2006, 0.7615, 0.8511], ["Al", 0.0244, 0.3181, 0.5269], ["Al", 0.5424, 0.1487, 0.3038], ["Al", 0.0178, 0.2703, 0.4113], ["O", 0.3218, 0.4544, 0.5247], ["Mg", 0.18, 0.2876, 0.3014], ["O", 0.7272, 0.7229, 0.6041], ["O", 0.3287, 0.2926, 0.3453], ["Mg", 0.9796, 0.0184, 0.7216], ["Mg", 0.3771, 0.6071, 0.7295], ["Mg", 0.0727, 0.8996, 0.4471], ["Mg", 0.0764, 0.1493, 0.6105], ["Al", 0.5797, 0.6049, 0.5683], ["O", 0.8658, 0.8263, 0.6974], ["Al", 0.9774, 0.5157, 0.4524], ["O", 0.0828, 0.298, 0.7857], ["O", 0.7068, 0.1879, 0.6477], ["N", 0.832, 0.2093, 0.5303], ["Mg", 0.4552, 0.4343, 0.4052], ["Al", 0.3662, 0.9188, 0.7409], ["H", 0.6882, 0.7494, 0.202], ["H", 0.3789, 0.6765, 0.1918], ["H", 0.7886, 0.1142, 0.2529], ["H", 0.8023, 0.5982, 0.2178], ["H", 0.4745, 0.1981, 0.8713], ["H", 0.5026, 0.5861, 0.9131], ["H", 0.7809, 0.1666, 0.8798], ["H", 0.3703, 0.8548, 0.9205]]}, "definitions": "The barrier for holes is the channel's valence edge less the insulator's, and that for electrons is the insulator's conduction edge less the channel's. By our own rule, the glass's valence edge passes over one filled level for every 20 anions, which in oxides usually puts it 0.2 to 0.7 eV under the highest, and with nitrogen can put it further. Its conduction edge passes over up to as many empty levels that are spread over fewer than ten atoms.", "run_times": ["r²SCAN and HSE06 on the channel in our DFT code, 2 runs (3 to 12 atoms): 22 to 28 s each on 16 vCPUs (AMD EPYC, Intel Xeon).", "melt, quench and vibrations of the glass with PET-MAD, 6 runs (128 atoms): 2,380 to 2,779 s each on 4 vCPUs (AMD EPYC).", "r²SCAN relaxation of the glass in our DFT code, 6 runs (128 atoms): 133 to 356 s each on 16 vCPUs (AMD EPYC).", "levels of the glass in our DFT code, once with HSE06 and twice with dielectric-dependent PBE0, 6 runs (128 atoms): 205 to 365 s each on 16 vCPUs (AMD EPYC, Intel Xeon).", "melt and quench of the film with PET-MAD, 16 runs (157 atoms): 1,321 to 4,149 s each on 4 vCPUs (AMD EPYC, Intel Xeon).", "relaxation of the sheet on the film with PET-MAD and D3, 16 runs (193 atoms): 454 to 934 s each on 4 vCPUs (AMD EPYC, Intel Xeon).", "r²SCAN+rVV10 relaxation of the stack in our DFT code, 16 runs (193 atoms): 60 to 250 s each on 16 vCPUs (AMD EPYC, Intel Xeon)."]}